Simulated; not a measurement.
{"formula": "K2Cd3F8", "space_group": "C2/m", "property": "electric field gradients and quadrupole couplings", "method": {"name": "r²SCAN", "program": "dft", "known_error": "In our tests on 74 crystals, 83 quadrupole couplings of various elements lay typically 10% from the measured ones, and within 25% four times in five, though small ones can be far off."}, "notes": ["The gradients are for atoms at rest. Vzz is the tensor's principal value of largest size. A coupling is the size of eQVzz/h, for the isotope's tabulated quadrupole moment Q (Stone, IAEA, INDC(NDS)-0833, 2021). A site's number counts its element's sites in the structure's order.", "The remaining notes are on the crystal's structure and ground state.", "The gap of a halide in r²SCAN is typically 25 to 35% too narrow, by our tests."], "caution": "Some of these results are doubtful; see the notes after them.", "values": {"sites": {"K": {"Vzz_1e21_V_per_m2": -1.02, "asymmetry": 0.2, "Vzz_axis": "along a", "isotope": "39K", "quadrupole_coupling_size_MHz": 1.48, "highest_NQR_line_MHz": 0.746}, "Cd1": {"Vzz_1e21_V_per_m2": 6.35, "asymmetry": 0.93}, "Cd2": {"Vzz_1e21_V_per_m2": 5.28, "asymmetry": 0.21}, "F1": {"Vzz_1e21_V_per_m2": -2.81, "asymmetry": 0.38}, "F2": {"Vzz_1e21_V_per_m2": -5.24, "asymmetry": 0.77}, "F3": {"Vzz_1e21_V_per_m2": -5.0, "asymmetry": 0.65}}}, "structure": {"cell": {"a": 12.479, "b": 6.945, "c": 5.831, "beta": 110.7}, "sites": [["K", "4i", 0.2792, 0, 0.8418], ["Cd", "2a", 0, 0, 0], ["Cd", "4h", 0, 0.259, 0.5], ["F", "4i", 0.0954, 0, 0.4132], ["F", "4i", 0.3947, 0, 0.5481], ["F", "8j", 0.1047, 0.2156, 0.8922]], "relaxed_in": "r²SCAN", "starting_structure": "a calculated one from the Alexandria database"}, "ground_state": {"method": "r²SCAN", "program": "dft", "energy_above_hull_meV_per_atom": 41, "magnetic_order": "none"}, "notes_on_the_results": {"notes": ["Where the asymmetry is near 1, Vzz's sign and axis say little."]}, "run_times": {"this_property": ["r²SCAN single point with electric field gradients (13 atoms, 189 k-points): 30 s on 4 vCPUs (Intel Xeon)."]}}